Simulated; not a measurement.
{"series": "Scattering at NiSi2(111), ending in Si that lies 0.78 Å above the next layer, of Ni, with about 8 annealed adsorbed atoms on each nm²", "what_changes": "the element", "about": "These values are gathered from the members' own records, and the series may have further members that aren't given here. A pair of members is compared in the methods that have both. The methods disagree on it if two put it in opposite orders, each by more than any stated margin, and it's otherwise too close to tell if one is within that margin. Signs are counted likewise. A percentage is null where the mean size is within the margin. Agreement between methods doesn't show that they're right.", "quantities": [{"quantity": "drift_lost", "methods_and_checks": ["Plane-wave PAW DFT in the DFT code gave the probabilities with which the face reflects each Bloch state at the Fermi level of a half-infinite crystal into each other one. Boltzmann's equation then gave what that costs a current along the face, with the crystal's own band velocities and one mean free path for all states. Nothing is fitted. Structures were relaxed in r²SCAN (with rVV10 under a sheet), in cells about 1 nm wide, but for steps and ordered layers. A learned potential first relaxed any defects and roughness, and annealed or melted any cover that was laid at random, which may have ordered. All methods share those structures. Faces and their endings were chosen by their geometry, and not by their energies. drift_lost is 0 for a face that keeps every electron's velocity along it, and 1 for a diffuse one, and it passes 1 where electrons are turned back. One minus it is the specularity that gives a thick film the same resistivity under Fuchs' boundary condition on this crystal's own Fermi surface. That isn't the one that the free-electron formula would fit, nor the share that keeps its wavevector. The added resistivity times the thickness is for one such face on a film that is much thicker than the mean free path, and doesn't depend on that path. Both are means over the current's directions in the face, unless one is named. A point defect's cross-section is the rise in drift_lost over the flat bare face's, times the area for each defect. The atoms are frozen. Left out are roughness on scales beyond the cell, any conduction by surface states or by a covering layer itself, collisions while an electron lingers at the face, and a thin film's own quantised bands. This method missed its lab check. The main method differed from 14 measured rises in resistivity of thin single-crystal films, of 6 elemental metals, by a factor of 1.8 on average (all too low), with a guessed roughness or cover and the other face diffuse. In the one magnet it was over fourfold too low. It differed from 12 measured effects of covering or roughening a face by a factor of 2.0 on average, and on differences between one metal's covers did hardly better than predicting none. Nearly all of those measurements are from one laboratory. No compound has a firm check. Earlier calculations of scattering at faces missed too. For adsorbates in eight small cells, a cutoff of 570 eV, a thicker slab and a denser self-consistent mesh each moved drift_lost by at most 1.5%, four times the summed k-points by at most 3% (but one bare face's by 7%), and a deeper and finer relaxation by at most 6%. Cells 1.5 times as wide moved it by at most 3% for four rough faces and by +13% for an oxidised one, and raised four lone adsorbates' cross-sections by 0 to 23%. A smearing of 0.2 eV can itself change a face's reflections. Quantum wave packets, in tight-binding models fitted to DFT, were run on wide unrelaxed films 4 to 10 nm thick, with a lifetime of 15 fs. Their rise over the bulk's resistivity was the following multiple of this model's for the same finite film: 1.07 to 1.4 for rough Cu(111) and Cu(100), 1.4 to 1.6 for rough Rh(111), 1.6 to 2.4 for rough Mo(100), 0.8 to 0.9 for flat Cu(111), 1.2 to 1.3 for flat Rh(111), and 1.6 to 1.9 for flat Mo(100). On flat Cu(100) they gave a rise of 2 to 4%, where this model gives under 0.5%."], "members": [{"member": "flat and bare", "r²SCAN": 0.495, "PBEsol": 0.498, "LAK": 0.51}, {"member": "about 8 C atoms on each nm², laid at random and annealed", "note": "Its two samples' drift_lost differs by 0.09.", "r²SCAN": 0.744, "PBEsol": 0.762, "LAK": 0.749}, {"member": "about 8 F atoms on each nm², laid at random and annealed", "r²SCAN": 0.684, "PBEsol": 0.679, "LAK": 0.698}, {"member": "about 8 H atoms on each nm², laid at random and annealed", "note": "Its two samples' drift_lost differs by 0.10.", "r²SCAN": 0.613, "PBEsol": 0.605, "LAK": 0.633}, {"member": "about 8 N atoms on each nm², laid at random and annealed", "r²SCAN": 0.715, "PBEsol": 0.743, "LAK": 0.709}, {"member": "about 8 O atoms on each nm², laid at random and annealed", "r²SCAN": 0.747, "PBEsol": 0.763, "LAK": 0.755}], "agreement": {"margin": 0.02, "all methods": {"on_each_member's_sign": {"agree": 6, "disagree": 0}, "on_each_pair's_order": {"agree": 11, "disagree": 0, "too_close_to_tell": 4}}, "PBEsol against r²SCAN": {"on_each_member's_sign": {"agree": 6, "disagree": 0}, "on_each_pair's_order": {"agree": 12, "disagree": 0, "too_close_to_tell": 3}, "mean_difference": 0.00867, "mean_absolute_difference_as_percent_of_the_mean_size": 2.0, "mean_absolute_difference_in_changes_between_members_as_percent_of_their_mean_size": 15.6}, "LAK against r²SCAN": {"on_each_member's_sign": {"agree": 6, "disagree": 0}, "on_each_pair's_order": {"agree": 13, "disagree": 0, "too_close_to_tell": 2}, "mean_difference": 0.00933, "mean_absolute_difference_as_percent_of_the_mean_size": 1.7, "mean_absolute_difference_in_changes_between_members_as_percent_of_their_mean_size": 9.9}}}]}